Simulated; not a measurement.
{"formula": "MgZr", "space_group": "P-3m1", "property": "Bader charges", "method": {"name": "r²SCAN, with Bader's analysis of the density", "program": "our DFT code", "known_error": "In our tests on over 100 crystals, our DFT code's and VASP's mean charges of an element differed by 0.01 e in the median, and by about 0.3 e at most, in perchlorates, where our DFT code's match a calculation with all the electrons."}, "notes": ["A Bader charge is not an oxidation state: in a salt it's usually smaller, and in an alloy it also counts how the atoms share the space.", "Our own script averages the atoms' charges, and gives any maximum of the density on a bond between two like atoms of a non-metal or metalloid to those atoms.", "Electrons between the atoms, as in an electride, count as an atom's unless the density has a maximum there."], "caution": "Some of these results are doubtful; see the notes after them.", "structure": {"cell": {"a": 3.215, "c": 10.407}, "sites": [["Mg", "2d", "1/3", "2/3", 0.1251], ["Zr", "2d", "1/3", "2/3", 0.6193]], "relaxed_in": "r²SCAN", "starting_structure": "a calculated one from the Alexandria database"}, "values": {"mean_charges_e": {"Mg": 0.48, "Zr": null}, "mean_basin_volumes_Å3": {"Mg": 17.8, "Zr": 27.2}, "electrons_outside_the_atoms_per_formula_unit": null}, "ground_state": {"method": "r²SCAN", "program": "our DFT code", "energy_above_hull_meV_per_atom": 58, "magnetic_order": "none"}, "notes_on_the_results": {"notes": ["The density has maxima away from the nuclei, whose 0.23 electrons per formula unit belong to no atom.", "Some are so faint that a small change of the density could remove them. Zr has −0.25 e with them and about −0.48 without, so its charge is not settled.", "The basins leave out 3% of the cell, where the density is under 0.001 electrons per bohr³ or belongs to no atom.", "The remaining notes are on the crystal's structure and ground state.", "The crystal lies 58 meV per atom above another structure of this formula, one from OQMD in space group P4/nmm."]}, "run_times": {"this_property": ["Our DFT code, r²SCAN single point with Bader charges (4 atoms, 3,024 k-points): 81 s on 4 vCPUs (Intel Xeon)."]}}